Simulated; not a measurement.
{"formula": "VW2Mo", "space_group": "F-43m", "property": "electron–phonon coupling and superconductivity", "method": {"name": "Harmonic phonons and their coupling to the electrons by linear response in PBEsol, with spin–orbit coupling, and then the isotropic Eliashberg equations, with an assumed μ* of 0.13, the conventional value (arXiv:cond-mat/9604124), which we take at the phonons' root mean square energy", "program": "dft", "known_error": "In our tests on 11 heavy superconductors it gave 0.4 to 3.4 times the measured transition temperatures, and typically 0.8 times."}, "notes": ["The mesh of phonons stands for a supercell 13 Å wide. The electrons' smearing of 0.4 eV, with which the phonons were calculated, can hide a weak charge-density wave. For the sums over the Fermi surface, the phonons and their coupling were interpolated onto a much denser mesh.", "A transition temperature of zero means that none was found down to 0.1 K.", "It's in PBEsol since we don't run r²SCAN's linear response with spin–orbit coupling."], "caution": "Some of these results are doubtful; see the notes after them.", "values": {"electron_phonon_coupling_lambda": 0.21, "lambda_by_the_element_that_moves": {"V": 0.06, "W": 0.11, "Mo": 0.05}, "three_lowest_branches_share_of_lambda_percent": 27, "most_strongly_coupled_share_of_the_zone_that_gives_half_of_lambda_percent": 36, "superconducting_temperature_K": 0.0, "superconducting_temperature_at_other_mu_star_K": {"0.10": 0, "0.16": 0}, "superconducting_temperature_anisotropic_K": 0.0, "sommerfeld_coefficient_with_phonon_enhancement_mJ_per_K2_per_mol_of_formula_units": 5.1, "states_of_both_spins_at_fermi_level_per_eV_per_atom": 0.45, "plasma_energy_eV": 6.9, "root_mean_square_fermi_speed_1e6_m_per_s": 0.78, "coupling_weighted_logarithmic_mean_phonon_energy_meV": 23, "coupling_weighted_root_mean_square_phonon_energy_meV": 26, "lambda_times_mean_square_phonon_energy_meV2": 140, "phonon_energy_below_which_half_of_lambda_lies_meV": 24, "highest_phonon_energy_meV": 36}, "structure": {"cell": {"a": 6.236}, "sites": [["V", "4a", 0, 0, 0], ["W", "4b", 0.5, 0.5, 0.5], ["W", "4c", 0.25, 0.25, 0.25], ["Mo", "4d", 0.75, 0.75, 0.75]], "relaxed_in": "r²SCAN", "starting_structure": "a calculated one from the Open Quantum Materials Database"}, "ground_state": {"method": "r²SCAN", "program": "dft", "energy_above_hull_meV_per_atom": 2, "magnetic_order": "none"}, "notes_on_the_results": {"notes": ["The values aren't for the structure given, but for the one to which it relaxes again in PBEsol without spin–orbit coupling, where its volume is 1.7% smaller.", "With an eighth of the points on the mesh for the Fermi surface, λ comes out within 1%. The full mesh's density of states is within 3% of the converged one. The phonons' own mesh wasn't refined. The phonons were calculated directly at none of the wavevectors that would double the primitive cell, so an instability there could be missed."]}, "run_times": {"this_property": ["PBEsol single point (4 atoms, 5×5×5 k-mesh): 2 s on 4 vCPUs (AMD EPYC).", "PBEsol relaxation, 2 runs (4 atoms): 5 s (9×9×9 k-mesh, 5 steps) and 9 s (15×15×15 k-mesh, 4 steps) on 4 vCPUs (AMD EPYC).", "PBEsol+SOC DFPT electron–phonon coupling with its ground state, Boltzmann resistivity and Eliashberg equations (4 atoms, 9×9×9 k-mesh, 3×3×3 q-mesh, 22×22×22 fine k- and q-mesh): 28 min on 60 vCPUs (Intel Xeon).", "Together these used 28 vCPU-hours."]}}